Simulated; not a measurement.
{"formula": "ZnV2O6", "space_group": "C2/m", "property": "point defect", "of": {"defect": "Mo on V's site"}, "method": {"name": "HSE06 supercell at one k-point, with the atoms relaxed from where r²SCAN left them after a search in PBEsol, and corrected for its size, with r²SCAN's changes of energy in a larger supercell of 144 atoms", "program": "VASP 6.6.1, with our DFT code for the band gap and the permittivities, and pydefect 0.10.1 for the correction", "known_error": "Twenty donors' levels were 0.13 eV from measured ones on average, but the eight deeper than 0.1 eV were 0.3 off and the worst 1.2; those tests had no larger supercell and no relaxation in the hybrid."}, "notes": ["Charges from +1 to −1 were calculated, in a supercell of 72 atoms whose images lie 9.6 Å apart. There, at one mean-value k-point, away from Γ, VASP relaxed eleven defect structures with PBEsol, and then, with r²SCAN, the best at each charge that the defect held. A relaxation stops, often at its first step in the second functional, once it is predicted to gain under 4 meV more in the first or 8 meV in the second, and that gain is counted. One that runs out of steps may have up to 50 meV left. The size correction (after Kumagai and Oba) uses a static permittivity of 10 to 27 by axis.", "Only the nearest neighbours are listed, so longer bonds may be left out.", "In such a compound of V, HSE06's gap may be too wide as well as too narrow, and the levels' depths err with it.", "The remaining notes are on the crystal's structure and ground state.", "A measured crystal that otherwise matches it is reported with a distortion to a lower symmetry, which the calculated one lacks.", "In our tests on thirteen oxides of pentavalent V, the gap in r²SCAN was from 13% narrower than the measured one to 30% wider, and more often wider."], "values": {"host_band_gap_eV": 3.99, "stable_charges": [1, 0], "further_charges_may_be_stable": true, "transition_levels": [{"charges": "+1/0", "above_valence_band_eV": 2.86, "below_conduction_band_eV": 1.13}], "capture_of_a_carrier": {"charge_before": 0, "captures": "hole", "zero_phonon_line_eV": 2.86, "relaxation_energy_eV": 0.96, "mean_phonon_energy_meV": 80, "huang_rhys_factor": 12.0, "classical_barrier_to_nonradiative_capture_eV": 0.94, "emission_peak_if_radiative_eV": 1.9, "emission_width_at_300_K_eV": 0.68}}, "structure": {"cell": {"a": 9.265, "b": 3.478, "c": 6.632, "beta": 110.34}, "sites": [["Zn", "2a", 0, 0, 0], ["V", "4i", 0.1958, 0, 0.6607], ["O", "4i", 0.0379, 0, 0.7276], ["O", "4i", 0.3059, 0, 0.4325], ["O", "4i", 0.3458, 0, 0.8888]], "relaxed_in": "r²SCAN", "starting_structure": "a calculated one from the Materials Project"}, "ground_state": {"method": "r²SCAN", "program": "our DFT code", "energy_above_hull_meV_per_atom": 4, "magnetic_order": "none"}, "repeats": [{"of": "the study of a defect in HSE06", "report": ["Our DFT code repeated one HSE06 run for each charge that counts, on the structure that was picked from VASP's runs, with its own PAW files. Counting from the valence-band top, it has (+1/0) at 2.96 eV (2.86 eV). The defect's emission peaks at 1.94 eV (1.90 eV). The band is 0.70 eV wide (0.68 eV) at 300 K, but that keeps the phonons' energy from VASP's forces. The light is that of the transition that was picked from VASP's levels, and its relaxation is 1.02 eV (0.96 eV). VASP's values are in brackets. The relaxations, the gap, the step from the supercell's k-point to the true valence-band top and the permittivity weren't repeated. Our DFT code's orbitals weren't examined, so VASP's runs decide which states count. The larger supercell wasn't repeated, so our DFT code's energies are the first one's, with the changes that VASP found in the larger.", "VASP finds no acceptor level, and the states that our DFT code repeated give none."], "run_times": {"this_calculation": ["Our DFT code, HSE06 single point, 5 runs (72 atoms, 1 k-point): from 35 s (charged cell) to 2.0 min (spin-polarised) on 16 vCPUs (AMD EPYC), summing to 5.2 min.", "pydefect, finite-size charge corrections, 3 runs: 2 s each on 4 vCPUs (AMD EPYC), summing to 6 s.", "Our DFT code, r²SCAN single point with band energies (9 atoms, 240 k-points, bands at 26 k-points): 12 s on 4 vCPUs (AMD EPYC).", "Together these used 84 vCPU-minutes."]}}], "notes_on_the_results": {"notes": ["VASP then relaxed the perfect cell and four of the defect's structures in HSE06, on the same lattice. The perfect cell's atoms moved by up to 0.04 Å, which gained 0.35 eV, and the defect's structures were given the same moves beforehand. The valence-band top is the perfect cell's highest level, moved by r²SCAN's step from its k-point to the true top. The gap of 3.99 eV is HSE06's by our DFT code on r²SCAN's structure, plus the 0.17 eV by which relaxing widened it at the cell's k-point.", "With r²SCAN, VASP also relaxed the states that are stable or nearly so in a larger supercell, of 144 atoms whose images lie 12.6 Å apart, and corrected them likewise. That changed their energies by +0.01 eV at +1 and 0.00 eV at 0. HSE06 wasn't run in that cell, and its energies at those charges are given the same changes.", "As the Fermi level rises through the gap, the defect's charge goes from +1 to 0. (+1/0) lies 2.86 eV above the valence-band top and 1.13 eV below the conduction-band bottom. No negative state was found to be stable in the gap (but no starting structure put a second electron into the first one's distortion).", "Counting from the valence-band top, the study from r²SCAN's energies, in HSE06's gap of 3.82 eV on r²SCAN's structure, has (+1/0) at 3.18 eV. That study's energy at a charge of 0 isn't plain r²SCAN's, whose self-interaction tends to spread a carrier. The trapped electron's energy is taken from its orbital, as calculated in the same structure without that carrier.", "At a charge of +1, it has 4 O at 1.71 to 1.85 Å, where V had 4 O at 1.64 to 1.84 Å. At a charge of 0, with one unpaired electron and 80% of the atoms' spin on one V, it has 4 O at 1.72 to 1.88 Å, where V had 4 O at 1.64 to 1.84 Å, and lies 0.3 Å off the site.", "The defect's own relaxation in HSE06 gained 0.01 eV at +1, 0.07 eV at 0 and 0.16 eV at −1. With self-interaction taken out, the study in r²SCAN traps an electron 0.64 eV from the conduction-band bottom, at a charge of 0. Methods can differ by half an eV or more on such a carrier, even on one structure.", "At a charge of 0 the defect can capture a hole from the valence-band top, which frees 2.86 eV. The atoms then move, by 2.8 amu^½ Å in mass-weighted distance, and give 0.96 eV to phonons, so the emission peaks at 1.90 eV. Of that relaxation, 0.21 eV is the correction for the cell's size, mostly for the ions' polarisation beyond it. The motion and its forces are only those within the cell. By the forces that set off that motion, the phonons' mean energy is 80 meV, and so the Huang–Rhys factor is 12. That makes the band 0.65 eV wide at half its height in the cold, and 0.68 eV at 300 K. The two states' parabolas cross 0.94 eV up, which is the classical barrier to capture without light. Any error in HSE06's gap passes into these energies. Stiff modes rule the phonons' mean energy, so the Huang–Rhys factor is a lower bound. In our one test, HSE06 put the emission of C in GaN 0.6 eV too low.", "Where Mo has a partly filled d or f shell, its levels are less sure, since its starting structures and spins are r²SCAN's, and a hybrid too can misplace such a shell. At a charge of −1 the extra electrons spread widely from each of the search's usual starting structures that settled in PBEsol, whose conduction band lies too low. So four distorted starting structures were relaxed again at a k-point where that band lies 0.10 eV higher. None gave a settled structure with those electrons localised in the gap. A DX centre isn't ruled out."]}, "run_times": {"this_property": ["Our DFT code, r²SCAN single point (9 atoms, 108 k-points): 6 s on 4 vCPUs (AMD EPYC).", "Our DFT code, HSE06 single point with band energies (9 atoms, 108 k-points, bands at 6 k-points): 59 s on 16 vCPUs (AMD EPYC).", "Our DFT code, r²SCAN single point with band energies (9 atoms, 240 k-points, bands at 4 k-points): 9 s on 4 vCPUs (AMD EPYC).", "Our DFT code, r²SCAN DFPT Γ-point phonons, permittivity and Born charges with their ground state (9 atoms, 144 k-points, further k-points of its own for the field's response): 16 s on 16 vCPUs (AMD EPYC).", "pydefect, finite-size charge corrections, 24 runs: 2 to 3 s each on 4 vCPUs, summing to 58 s.", "Its runs, timed or not, include those on the perfect crystal, and the semilocal search for the defect's structures."]}}